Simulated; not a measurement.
{"formula": "Na2SrV3O9", "space_group": "P2_1/c", "property": "relaxed structure and formation energy", "method": {"name": "r²SCAN+U (U = 1 eV on V)", "program": "dft", "known_error": "On oxides and halides with a U in our tests, it missed measured formation enthalpies by 0.03 eV per atom and volumes by 1% on average. Its competing phases and elements may have used any of our builds. Put on one zero, their energies agreed within 0.13 meV per atom in nine of ten, but about one magnetic run in fifty ended in another state."}, "notes": ["A learned potential took the relaxation's first steps, and DFT finished it. No distortion of lower symmetry was looked for, except any that an order of spins or orbitals brings, so the crystal may be unstable against one.", "The hull is built from a list of measured and predicted phases of these elements, in the same method. Most of those were relaxed by a learned potential and then loosely by DFT, which in a few left the potential's cell as it was.", "The energies of the metals with a U, and of O₂, F₂ and Cl₂, each have a shift that is fitted to measured formation enthalpies.", "A label such as Na1 counts that element's sites, in the structure's order.", "The formation energy is relative to bcc Na, fcc Sr (ferromagnetic in r²SCAN, unlike the real metal; the moments lower that metal by about 8 meV per Sr atom), V's fitted energy and O₂'s fitted energy.", "Our list of phases has no other structure of this formula, so none was compared.", "Its gap is called direct or indirect in the zone of the magnetic cell, which is twice as large as the crystal's primitive cell and folds its bands.", "In our tests on six oxides and oxyhalides of Ti or V with one d electron, the gap in r²SCAN with a U was 0.1 to 0.7 eV too narrow in three, but about 0.8 too wide in the three whose measured gaps are only 0.1 to 0.2 eV.", "r²SCAN+U can choose the wrong magnetic order, or give one to a crystal that really has none.", "A U can give moments to a compound with one d electron that really has none, as it does the metal SrVO₃, and VO₂, whose ions really pair."], "caution": "Some of these results are doubtful; see the notes after them.", "values": {"formation_energy_eV_per_atom": -2.604, "energy_above_hull_meV_per_atom": 0, "band_gap_eV": 2.06, "gap_is_direct": true, "least_direct_gap_eV": 2.06, "density_g_per_cm3": 3.55, "volume_Å3_per_atom": 13.42, "magnetic_order": "antiferromagnetic", "kind_of_order_is_decided_in_this_method": true, "net_moment_μB_per_formula_unit": 0.0, "dimensions_of_bonding": 3, "is_polar": false, "nearest_neighbours_Å": {"V–O": 1.62, "Na–O": 2.4, "Sr–O": 2.57}, "neighbours": {"Na1 and Na2": "6 O at 2.40 to 2.65 Å", "Sr": "10 O at 2.57 to 3.01 Å", "V1 and V2": "4 O at 1.67 to 1.77 Å [VO₄ tetrahedron, angles 103 to 117°]", "V3": "5 O (1 at 1.62 and 4 at 1.94 to 1.96 Å) [VO₅ square pyramid]", "O1 and O8": "2 V at 1.76 to 1.95 Å (139 to 140° apart) and 2 Sr at 2.57 to 2.73 Å", "O2 and O9": "2 V at 1.75 to 1.96 Å (130 to 137° apart), 1 Na at 2.42 to 2.43 Å and 1 Sr at 2.63 to 2.68 Å", "O3 and O7": "1 V at 1.62 to 1.67 Å and 3 Na at 2.40 to 2.60 Å", "O4": "1 V at 1.68 Å, 2 Na at 2.45 and 2.56 Å and 1 Sr at 2.62 Å", "O5": "1 V at 1.68 Å, 1 Na at 2.65 Å and 2 Sr at 2.71 and 3.01 Å", "O6": "1 V at 1.67 Å, 1 Na at 2.40 Å and 1 Sr at 2.57 Å"}, "shortest_distances_of_other_pairs_Å": {"Sr–V": 3.2, "Na–Na": 3.33, "V–V": 3.35, "Na–V": 3.42, "Na–Sr": 3.75}, "lowest_mixture_of_other_formulas": [{"formula": "Na3V5O12", "space_group": "Ia-3d", "share_of_atoms": 0.333, "formation_energy_eV_per_atom": -2.457, "structure_is_from": "Alexandria"}, {"formula": "NaVO3", "space_group": "C2/c", "share_of_atoms": 0.25, "formation_energy_eV_per_atom": -2.386, "structure_is_from": "the Materials Project"}, {"formula": "NaSrVO4", "space_group": "P2_1/c", "share_of_atoms": 0.233, "formation_energy_eV_per_atom": -2.775, "structure_is_from": "OQMD"}, {"formula": "Sr2V2O7", "space_group": "P-1", "share_of_atoms": 0.183, "formation_energy_eV_per_atom": -2.94, "structure_is_from": "the Materials Project"}], "energy_above_that_mixture_meV_per_atom": -2}, "measured": ["Measured at an unlisted temperature: a = 5.416 Å, b = 15.040 Å, c = 10.051 Å and β = 97.03° (Shpanchenko et al., Journal of Solid State Chemistry 173, 244, 2003; COD 1532258). The relaxed volume is 0.9% smaller. In the measured cell, the relaxed fractional coordinates put every atom within 0.07 Å of its measured place.", "Measured: volume 13.54 Å³/atom (diffraction)."], "structure": {"cell": {"a": 5.406, "b": 14.864, "c": 10.11, "beta": 97.79}, "sites": [["Na", "4e", 0.2358, 0.2081, 0.03], ["Na", "4e", 0.2486, 0.5659, 0.478], ["Sr", "4e", 0.2592, 0.6138, 0.0295], ["V", "4e", 0.2078, 0.0488, 0.2948], ["V", "4e", 0.2117, 0.7378, 0.7542], ["V", "4e", 0.294, 0.0993, 0.7169], ["O", "4e", 0.0327, 0.0148, 0.6467], ["O", "4e", 0.0368, 0.1918, 0.6718], ["O", "4e", 0.1747, 0.0609, 0.1296], ["O", "4e", 0.188, 0.7174, 0.59], ["O", "4e", 0.2488, 0.1428, 0.3875], ["O", "4e", 0.2471, 0.6515, 0.2765], ["O", "4e", 0.3472, 0.089, 0.8781], ["O", "4e", 0.4784, 0.5138, 0.8503], ["O", "4e", 0.4805, 0.6883, 0.8407]], "relaxed_in": "r²SCAN+U (U = 1 eV on V)", "before_relaxation": {"source": "a measured one from the Crystallography Open Database", "space_group": "P2_1/c", "cell": {"a": 5.416, "b": 15.04, "c": 10.051, "beta": 97.03}, "sites": [["Na", "4e", 0.241, 0.2101, 0.0314], ["Na", "4e", 0.247, 0.5677, 0.4768], ["Sr", "4e", 0.2561, 0.6125, 0.03], ["V", "4e", 0.2132, 0.0476, 0.2957], ["V", "4e", 0.2163, 0.737, 0.7552], ["V", "4e", 0.2896, 0.099, 0.7143], ["O", "4e", 0.031, 0.0147, 0.648], ["O", "4e", 0.035, 0.1908, 0.6717], ["O", "4e", 0.182, 0.0606, 0.131], ["O", "4e", 0.197, 0.7175, 0.5912], ["O", "4e", 0.248, 0.1402, 0.3872], ["O", "4e", 0.254, 0.6545, 0.279], ["O", "4e", 0.342, 0.0905, 0.8748], ["O", "4e", 0.483, 0.5143, 0.851], ["O", "4e", 0.483, 0.6869, 0.842]]}}, "notes_on_the_results": {"notes": ["Through its 6 O, Na1 shares a face with 1 Sr, edges with 2 Na, 1 Sr and 1 V, and corners with 1 Na (Na–O–Na 90°) and 6 V. Through its 6 O, Na2 shares edges with 4 Na, and corners with 1 Na (Na–O–Na 90°), 2 Sr and 6 V. Through its 10 O, Sr shares a face with 1 Na, edges with 1 Na, 2 Sr and 8 V, and corners with 2 Na and 2 Sr. Through its 4 O, V1 shares edges with 3 Sr, and corners with 4 Na and 2 V (V–O–V 139 to 140°). Through its 4 O, V2 shares edges with 2 Sr, and corners with 5 Na and 2 V (V–O–V 130 to 137°). Through its 5 O, V3 shares edges with 1 Na and 3 Sr, and corners with 3 Na and 4 V (V–O–V 130 to 140°).", "The relaxed crystal is itself among the listed phases, one from the Materials Project, and the Materials Project or the COD lists a sample in its space group.", "Occupations of the d shells' natural orbitals, out of 1 for each spin, with U = 1 eV on V: V1, 0.37, 0.36, 0.32, 0.30, 0.29 in both spins; V2, 0.37, 0.35, 0.34, 0.30, 0.29 in both spins; V3, majority 0.96, 0.37, 0.28, 0.27, 0.25 and minority 0.31, 0.25, 0.23, 0.22, 0.09.", "The electrons with a U may settle in several states, and this is the lowest that a search found in this cell."]}, "run_times": {"relaxation_and_ground_state": ["The learned potential PET-OMat, first guess at the structure, which DFT may not use (60 atoms): 10 s on 4 vCPUs (Intel Xeon).", "r²SCAN+U single point, 22 runs (spin-polarised): from 12 s (60 atoms, 8 k-points, light settings) to 2.7 min (120 atoms, 28 k-points) on 16 vCPUs (AMD EPYC), summing to 15 min.", "r²SCAN+U single point (60 atoms, 8 k-points, light settings): 29 s on 4 vCPUs (AMD EPYC).", "r²SCAN+U search for the lowest filling of the orbitals, 2 runs (spin-polarised, light settings): 66 s (120 atoms, 3 k-points) and 78 s (60 atoms, 6 k-points) on 16 vCPUs (AMD EPYC).", "r²SCAN+U relaxation (60 atoms, 12 k-points, spin-polarised, 7 steps): 43 s on 16 vCPUs (AMD EPYC).", "r²SCAN+U single point with band energies, 2 runs (120 atoms, 28 k-points, spin-polarised): 4.2 min (bands at 36 k-points) and 5.0 min (bands at 40 k-points) on 16 vCPUs (AMD EPYC).", "Together these used 7.4 vCPU-hours."]}}